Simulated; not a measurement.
{"subject": "Diffusion of one Mo adatom on Ta(110) with Ag in a quarter of its top layer", "series": ["Adatoms on Ta(110) with Ag in a quarter of its top layer, in which the adatom changes", "Mo adatoms on Ta(110), with a solute in a quarter of its top layer, in which the solute changes"], "substrate": "The cell has Ag₄Ta₆₀ and one adatom, in 11.41 × 11.41 Å at 109°, and is 22.5 Å high. It was cut from the bcc crystal (a = 3.294 Å in r²SCAN+rVV10), with close-packed rows along x, and its lowest 32 atoms are held. The added element's arrangement is a chosen model, p(2×2), and wasn't compared with others, such as mixed, clustered or misfitted ones. The clean slab was relaxed in each semilocal method, also from one random shake, which found nothing lower by over 0.02 eV. No other reconstruction was tried, whatever the real face does.", "method": {"r²SCAN+rVV10": "Plane-wave PAW in the DFT code, with a cutoff of 450 eV (the middle of a smooth one), 3 × 3 k-points centred on Γ, Gaussian smearing of 0.15 eV extrapolated to zero, and a dipole correction. Spin is collinear, with a free moment. Each site and saddle is converged to 0.03 eV/Å on DFT's own forces, and each saddle's DFT curvature along its path is negative or nearly zero, unless a doubt says otherwise. Forces had an SCF tolerance of 1e-6 eV an atom, which is looser than the default. Each energy had the default, and the program's search for lower electronic states.", "PBEsol": "Converged in the same way at its own lattice constant (-0.4%), with a cutoff of 420 eV. Its points began at r²SCAN+rVV10's, and it had no search of its own for other sites or paths.", "RPBE": "Converged in the same way at its own lattice constant (+1.4%), with a cutoff of 420 eV. r²SCAN+rVV10's points didn't give its barriers, so it had a search of its own, from those paths.", "search": "The learned potential PET-MAD-S v1.6.0 and then PET-OMat-S v1.0.0, corrected to this case's 27 r²SCAN+rVV10 points, proposed the structures. From 13 unlike places it found 2 sites and traced 5 paths between sites, and 5 exchanges with one surface atom, of which DFT followed the lowest if it came within about 0.6 eV of the hops. Every energy here is DFT's, but which sites a saddle joins, and the stability of each point in other directions, rest on that corrected potential.", "left_out": "The energies have no zero-point or thermal part, and no spin–orbit coupling. The cell is neutral, and the surface has no defects but those named."}, "known_errors": ["No measurement on a strained, capped, alloyed or partly covered metal was compared. Against 87 measured barriers on flat faces, mostly of metals, r²SCAN+rVV10's median error is 26% (0.08 eV), more often too high than too low, which misses our mark of 20%. Between cases that share an adatom or a substrate and differ by over 0.1 eV, it has the right order in 169 of 186 pairs, with a mean error of 47% of the mean difference. The measurements have errors too, and those of different laboratories sometimes differ severalfold. On the 67 that all three have, the median errors are 25% in r²SCAN+rVV10, 26% in PBEsol and 19% in RPBE.", "Against 26 measured adsorption energies of metal atoms, nearly all on metals, r²SCAN+rVV10's median error is 26% (0.53 eV; always guessing the measured median gives 15%), and it binds too strongly in 21. That misses our mark of 10%.", "A harder search from other starts, begun on another potential, was made for 24 random cases of this sort. It changed none of 31 barriers by over 0.03 eV, and 2 more had a value in only one of the searches. Rearranged structures are only met by chance, and it met one over 0.1 eV below the usual search's lowest in 1 of those cases. In one its lowest site was 1.6 eV (20%) higher.", "In 15 random cases on flat metals, two more layers with a finer k-mesh and more vacuum changed barriers by a mean of 0.01 eV (2% of their mean size) and at most 0.03 eV, and adsorption energies by a mean of 0.04 eV (1% or less of their mean size) and at most 0.14 eV. In 1 case the larger cell gave no barrier. In one more the two cells' lowest sites were unlike structures, 2.8 eV apart.", "In 11 random cases on flat metals, a wider cell changed barriers by a mean of 0.01 eV (3% of their mean size) and at most 0.07 eV, and adsorption energies by a mean of 0.04 eV (1% of their mean size) and at most 0.11 eV. In one more the two cells' lowest sites were unlike structures, 1.1 eV apart."], "meanings": "An adsorption energy is from the clean slab and the free atom, and is negative where the atom binds. A barrier for hopping is the highest saddle on the lowest route that was found from the adatom's lowest site to a copy of it, less that site's energy. A structure counts as rearranged, and not as a site, if an atom of the slab has left its place, or if the adatom lies over 2 Å below where it would touch the slab from above (by covalent radii). In an exchange the adatom takes a surface atom's place, and that atom becomes the adatom. Its barrier also counts from the lowest site.", "energies_eV": {"barrier for hopping, in the easiest direction": {"r²SCAN+rVV10": 1.11, "PBEsol": 1.178, "RPBE": 1.14}, "barrier for exchange with a surface atom": {"r²SCAN+rVV10": 0.692, "PBEsol": 0.717}, "adsorption energy": {"r²SCAN+rVV10": -4.288, "PBEsol": -5.282, "RPBE": -4.09}, "energy after an exchange, from the adatom's lowest site": {"r²SCAN+rVV10": -2.465}}, "not_found": ["The barrier for exchange with a surface atom isn't given in RPBE. Its saddle lies 0.45 eV above the lowest site, but it begins at another site, and in RPBE the lowest way to there that was traced takes about 0.72 eV."], "agreement_between_methods": ["The barrier for hopping spans 0.068 eV among these 3 methods, or 6% of their mean size.", "The adsorption energy spans 1.192 eV among these 3 methods, or 26% of their mean size.", "Of the easiest hop and exchange, exchange is lower in r²SCAN+rVV10 and PBEsol.", "They agree on the sign of each energy that more than one of them gives."], "rates_per_second": {"about": "At 25, 100, 250 and 400 °C, for crossing one copy of that saddle from the site that its barrier counts from, by transition-state theory with no tunnelling or recrossing. Every method takes r²SCAN+rVV10's prefactors, which treat the adatom alone, on a held slab, as a quantum harmonic oscillator. The prefactors haven't been checked against measurements, and an error of 0.1 eV in a barrier changes a rate 49-fold at 25 °C and 5.6-fold at 400 °C.", "hopping, in the easiest direction": {"prefactor": "7.2e12, 7.1e12, 7.0e12, 7.0e12 (from vibrations of 3.4, 4.5 and 6.0 THz at the site, and 3.2 and 4.2 THz across the saddle)", "r²SCAN+rVV10": "1.2e-6, 7.2e-3, 1.4e2, 3.4e4", "PBEsol": "8.8e-8, 8.7e-4, 3.1e1, 1.1e4", "RPBE": "3.9e-7, 2.9e-3, 7.3e1, 2.0e4", "fastest_over_slowest": "14, 8.3, 4.5, 3.2"}, "exchange with a surface atom": {"prefactor": "7.2e12, 7.1e12, 7.0e12, 7.0e12 (assumed to be that for hopping in the easiest direction, so these rates may be tenfold off or more)", "r²SCAN+rVV10": "1.5e1, 3.2e3, 1.5e6, 4.6e7", "PBEsol": "5.5e0, 1.5e3, 8.7e5, 3.0e7", "fastest_over_slowest": "2.6, 2.2, 1.7, 1.5"}}, "routes_in_r²SCAN+rVV10": {"barrier for hopping, in the easiest direction": "Routes of this height span the whole plane. On the corrected potential one of them has 2 moves, of 2.5 and 3.2 Å, and advances by (-5.7, 0.0) Å.", "barrier for exchange with a surface atom": "On the corrected potential the Ag atom that is pushed out ends 3.5 Å from where the adatom was."}, "sites_and_saddles_in_r²SCAN+rVV10": {"lowest site": {"place": "0.2 Å from a long bridge (the lattice's own site)", "nearest_neighbours_A": "1 Ta at 2.36, 2 Ta at 2.60", "height_over_the_clean_slab's_outermost_atom_A": 1.4, "most_displaced_atom_of_the_slab": "Ta, by 0.40 Å", "adatom's_Bader_charge_e": -0.36, "adatom's_Hirshfeld_moment_muB": 0.0, "change_in_the_work_function_eV": -0.24, "atoms_around_the_adatom_A": "Mo 0.00 0.00 0.00; Ta 1.04 1.47 -1.53; Ta 1.64 -1.44 -1.41; Ta -1.91 1.07 -1.41; Ag -1.28 -1.82 -1.40; Ta -0.13 -0.19 -3.57"}, "saddle of the hop": {"energy_over_the_lowest_site_eV": 1.11, "place": "0.3 Å from a short bridge", "nearest_neighbours_A": "1 Ta at 2.38", "height_over_the_clean_slab's_outermost_atom_A": 1.89, "most_displaced_atom_of_the_slab": "Ta, by 0.19 Å", "adatom's_Bader_charge_e": -0.09, "adatom's_Hirshfeld_moment_muB": 2.52, "cell's_moment_muB": 2.48, "change_in_the_work_function_eV": -0.38, "adatom's_rough_share_of_the_motion_along_the_path": 0.96, "atoms_around_the_adatom_A": "Mo 0.00 0.00 0.00; Ta 1.26 -0.11 -2.02; Ag -1.79 0.00 -1.95; Ta 0.17 2.50 -1.83; Ta -0.70 -2.60 -1.90; Ta 2.15 -2.81 -1.88"}, "saddle of the exchange": {"energy_over_the_lowest_site_eV": 0.692, "nearest_neighbours_A": "1 Ta at 2.35, 2 Ta at 2.55", "height_over_the_clean_slab's_outermost_atom_A": 1.26, "most_displaced_atom_of_the_slab": "Ag, by 1.64 Å, with its neighbours 1 Mo at 2.66, 2 Ta at 2.75, 1 Ta at 2.84 Å", "adatom's_Bader_charge_e": -0.43, "adatom's_Hirshfeld_moment_muB": 0.0, "change_in_the_work_function_eV": -0.1, "adatom's_rough_share_of_the_motion_along_the_path": 0.21, "atoms_around_the_adatom_A": "Mo 0.00 0.00 0.00; Ta -1.10 -1.55 -1.38; Ta 1.88 -1.16 -1.29; Ta -1.72 1.38 -1.29; Ag 1.53 2.17 0.09; Ta 0.10 0.14 -3.35"}, "end of the exchange": {"energy_over_the_lowest_site_eV": -2.465, "nearest_neighbours_A": "2 Ta at 2.68, 2 Ta at 2.72, 1 Ta at 2.73, 1 Ag at 2.75, 1 Ta at 2.76, 2 Ta at 3.21", "height_over_the_clean_slab's_outermost_atom_A": -0.07, "most_displaced_atom_of_the_slab": "Ag, by 2.66 Å, with its neighbours 1 Mo at 2.75, 1 Ta at 2.77, 2 Ta at 3.02 Å", "place": "in the place of the atom that it pushed out", "adatom's_Bader_charge_e": -0.6, "adatom's_Hirshfeld_moment_muB": 0.0, "change_in_the_work_function_eV": -0.16, "atoms_around_the_adatom_A": "Mo 0.00 0.00 0.00; Ta 0.91 -2.52 0.03; Ta -2.68 0.01 0.03; Ta -0.82 2.59 0.06; Ta 2.72 0.09 0.06; Ta -0.92 -1.30 -2.22; Ag 0.98 1.38 2.17; Ta 0.98 1.39 -2.17; Ta -1.87 1.40 -2.21; Ta 1.94 -1.30 -2.21; Ta -1.89 -2.67 0.04; Ta 2.00 2.82 0.05"}, "other site 1": {"energy_over_the_lowest_site_eV": 0.144, "place": "0.2 Å from a long bridge (the lattice's own site)", "nearest_neighbours_A": "2 Ta at 2.44, 1 Ta at 2.68", "height_over_the_clean_slab's_outermost_atom_A": 1.64, "most_displaced_atom_of_the_slab": "Ag, by 0.15 Å", "adatom's_Bader_charge_e": -0.37, "adatom's_Hirshfeld_moment_muB": 0.0, "change_in_the_work_function_eV": -0.24, "atoms_around_the_adatom_A": "Mo 0.00 0.00 0.00; Ta -1.14 -1.23 -1.77; Ta 0.78 1.48 -1.77; Ta 1.76 -1.24 -1.59; Ag -2.06 1.46 -1.50; Ta -0.17 0.12 -4.03"}}, "in_the_other_searches": {"RPBE": {"lowest site": {"place": "0.3 Å from a long bridge (the lattice's own site)", "nearest_neighbours_A": "2 Ta at 2.48, 1 Ta at 2.67", "size_of_the_adatom's_moment_muB": 0.0}, "saddle of the easiest hop": {"place": "0.3 Å from a short bridge", "nearest_neighbours_A": "1 Ta at 2.32", "size_of_the_adatom's_moment_muB": 0.0}}}, "clean_surface": {"work_function_eV": {"r²SCAN+rVV10": 4.55, "PBEsol": 4.51, "RPBE": 4.26}, "top_layer's_d_band_centre_from_the_Fermi_level_eV": {"r²SCAN+rVV10": {"Ag": -4.89, "Ta": 1.05}}}, "free_atom": {"moment_muB": {"r²SCAN+rVV10": 6.0, "PBEsol": 6.0, "RPBE": 6.0}}, "run_times": ["r²SCAN+rVV10 relaxation of a bulk metal in the DFT code (1 atoms): 12 s on 8 vCPUs (AMD EPYC).", "r²SCAN+rVV10 relaxation of a clean slab (64 atoms): 914 s on 16 vCPUs (AMD EPYC).", "search for sites and paths on the learned potential PET-MAD-S v1.6.0 (65 atoms): 334 s on 8 vCPUs (AMD EPYC).", "r²SCAN+rVV10 single points that steer the search in the DFT code, 6 runs (65 atoms): 630 to 824 s each on 16 vCPUs (AMD EPYC, AMD EPYC 9755, Intel Xeon).", "search for sites and paths on the learned potential PET-OMat-S v1.0.0, corrected to the DFT points so far, 5 runs (65 atoms): 231 to 408 s each on 8 vCPUs (AMD EPYC, Intel Xeon).", "r²SCAN+rVV10 points that settle a minimum, and its search for lower states, in the DFT code, 3 runs (65 atoms): 1,310 to 4,693 s each on 16 vCPUs (AMD EPYC, Intel Xeon).", "r²SCAN+rVV10 points that settle a saddle, and its search for lower states, in the DFT code, 2 runs (65 atoms): 3,929 to 4,108 s each on 16 vCPUs (Intel Xeon).", "r²SCAN+rVV10 single point of a clean slab, with the search for lower states, in the DFT code (64 atoms): 2,824 s on 16 vCPUs (Intel Xeon).", "r²SCAN+rVV10 states of a free atom in the DFT code (1 atoms): 25 s on 8 vCPUs (AMD EPYC).", "r²SCAN+rVV10 single points for the adatom's vibrations in the DFT code, 2 runs (65 atoms): 498 to 1,467 s each on 16 vCPUs (AMD EPYC, Intel Xeon).", "PBEsol relaxation of a bulk metal in the DFT code (1 atoms): 8 s on 8 vCPUs (AMD EPYC).", "PBEsol relaxation of a clean slab, 2 runs (64 atoms): 102 to 977 s each on 16 vCPUs (Intel Xeon, Intel Xeon Platinum 8259CL).", "PBEsol single point of a clean slab, with the search for lower states, in the DFT code (64 atoms): 547 s on 16 vCPUs (Intel Xeon).", "PBEsol states of a free atom in the DFT code (1 atoms): 10 s on 8 vCPUs (AMD EPYC).", "PBEsol points that settle a minimum, and its search for lower states, in the DFT code, 2 runs (65 atoms): 1,357 to 1,513 s each on 16 vCPUs (AMD EPYC 9755).", "PBEsol points that settle a saddle, and its search for lower states, in the DFT code, 2 runs (65 atoms): 1,162 to 1,342 s each on 16 vCPUs (AMD EPYC, Intel Xeon).", "RPBE relaxation of a bulk metal in the DFT code (1 atoms): 9 s on 8 vCPUs (AMD EPYC).", "RPBE relaxation of a clean slab, 2 runs (64 atoms): 197 to 717 s each on 16 vCPUs (Intel Xeon).", "RPBE single point of a clean slab, with the search for lower states, in the DFT code (64 atoms): 1,213 s on 16 vCPUs (AMD EPYC 9755).", "RPBE states of a free atom in the DFT code (1 atoms): 9 s on 8 vCPUs (AMD EPYC).", "RPBE points that settle a minimum, and its search for lower states, in the DFT code, 3 runs (65 atoms): 784 to 830 s each on 16 vCPUs (AMD EPYC).", "RPBE points that settle a saddle, and its search for lower states, in the DFT code, 2 runs (65 atoms): 1,791 to 3,552 s each on 16 vCPUs (AMD EPYC 9755).", "RPBE single points that steer the search in the DFT code, 4 runs (65 atoms): 347 to 1,058 s each on 16 vCPUs (AMD EPYC, Intel Xeon, Intel Xeon Platinum 8375C)."]}